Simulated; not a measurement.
{"material": "amorphous Sr₀.₈Al₀.₂O₀.₆₇N₀.₂₉ on GaAs", "family": "amorphous insulators on silicon, germanium and other cubic channels", "design": {"channel": "GaAs", "host": "Sr", "guest": "Al", "share": 0.2, "nitrogen": 0.3}, "what": "one periodic stack of amorphous Sr₀.₈Al₀.₂O₀.₆₇N₀.₂₉ and GaAs(001), with two interfaces", "formula": "Al14Ga48Sr56As40N24O53", "method": "A stack is periodic, with two abrupt interfaces on GaAs(001), and has no native oxide, interlayer, hydrogen or fixed charge. Both of the channel's faces end in Ga. The insulator has just enough extra anions to take the electrons of the faces' cut bonds. The insulator was melted and quenched between the faces by the learned potential PET-MAD, with every mass set to 25 u, under restraints that keep the channel whole, its back bonds free of anions, the anions apart and the film unpolarised. Then r²SCAN relaxed it for up to about eight steps at one k-point, with the channel's inner planes held, and lined up the two sides by the potentials at their atoms. The insulator's edges are medians over 5 cells of the glass alone, which PET-MAD quenched and r²SCAN relaxed. They are from PBE0 with 1/ε∞ of exact exchange, in one snapshot of PET-MAD's zero-point and 300 K vibrations. The channel's edges are HSE06's at r²SCAN's lattice, with the valence edge raised as spin–orbit coupling raises r²SCAN's. The code is our DFT code, but for the channel's lattice and spin–orbit shift and the glass's ε∞, which are VASP's.", "check_against_measurements": {"summary": "This method failed its check, against internal photoemission from one group on 12 channels and photoemission from seven groups on silicon. Between channels, a change in the insulator's conduction edge over the channel's valence edge was 0.68 eV off (root mean square), where 0.5 was allowed and predicting no change gives 0.70. A change of insulator was 0.69 eV off for electrons, against 0.64, and 0.87 for holes, against 0.92. Without silica, both were about twice as far off as predicting no change. Against internal photoemission, the conduction edges of insulators other than silica lay 0.5 eV too low on silicon, on average, and 0.5 eV too high on germanium. Barriers for holes were 0.7 eV too high on average, and Al₂O₃'s and HfO₂'s on silicon 0.9 to 2.3 eV too high. Nine of the alloy channels weren't compared, SiGe among them. The channel's gap, which the barrier for electrons subtracts, is unchecked, as are the density, the permittivity and the bonds.", "properties": {}}, "caveats": ["The potential feels no long-range field, and it sets where the ions near the interface end up, and so the interface's dipole. Melting eight pairs again in r²SCAN moved their mean barriers by up to 0.7 eV, and the standard errors leave that out.", "A stack has a gap if r²SCAN gives it over 0.3 eV at its one k-point. The others are averaged in, and the mean is unsound if they are the majority.", "By our own rule, a cell is partly crystallised if its cations' strongest Bragg peak is over half a perfect crystal's. Glassy ones have 0.15 to 0.4 of it, and some lie between.", "The hybrid's gaps of these glasses can miss those of real films by about 2 eV either way. Silica's is 9.9 eV against a measured 8.9 (Afanas'ev and Stesmans, 2000)."], "this_stack": {"electron_barrier_ev": null, "hole_barrier_ev": null, "r2scan_gap_at_one_k_point_ev": 0.13}, "mean_of_all_stacks": {"electron_barrier_ev": null, "hole_barrier_ev": null, "percent_with_a_gap": 10.0}, "partly_crystallised": false, "strongest_bragg_peak_of_the_cations": 0.181, "mean_atom_of_the_channel_faces": {"bonds_to_insulator_anions": 1.562, "bonds_to_insulator_cations": 0.125, "bonds_along_the_face": 0.375, "share_with_under_four_bonds": 0.062}, "largest_force_left_ev_angstrom": 0.167, "quench_ps": 13.8, "structure_from_learned_potential": {"lattice_angstrom": [[11.336, 0.0, 0.0], [0.0, 11.336, 0.0], [0.0, 0.0, 38.264]], "sites_fractional": [["Ga", 0.0691, 0.0326, 0.382], ["Ga", 0.2883, 0.2531, 0.3703], ["Ga", 0.0302, 0.5334, 0.3687], ["Ga", 0.2369, 0.7569, 0.3689], ["Ga", 0.5421, 0.0472, 0.3685], ["Ga", 0.7097, 0.1904, 0.3726], ["Ga", 0.4961, 0.461, 0.3693], ["Ga", 0.6969, 0.6846, 0.3726], ["As", 0.1321, 0.3734, 0.3365], ["As", 0.388, 0.125, 0.3295], ["As", 0.1182, 0.8851, 0.3344], ["As", 0.3709, 0.6203, 0.3348], ["As", 0.6373, 0.3587, 0.3335], ["As", 0.8896, 0.118, 0.3408], ["As", 0.6228, 0.8661, 0.3381], ["As", 0.8733, 0.6286, 0.3347], ["Ga", 0.9977, 0.2508, 0.299], ["Ga", 0.2527, 0.0012, 0.2962], ["Ga", 0.9961, 0.7536, 0.2964], ["Ga", 0.248, 0.501, 0.2968], ["Ga", 0.5056, 0.2534, 0.2944], ["Ga", 0.7536, 0.9936, 0.3003], ["Ga", 0.4961, 0.7498, 0.2982], ["Ga", 0.7522, 0.4973, 0.2969], ["As", 0.125, 0.125, 0.2592], ["As", 0.375, 0.375, 0.2592], ["As", 0.125, 0.625, 0.2592], ["As", 0.375, 0.875, 0.2592], ["As", 0.625, 0.125, 0.2592], ["As", 0.875, 0.375, 0.2592], ["As", 0.625, 0.625, 0.2592], ["As", 0.875, 0.875, 0.2592], ["Ga", 0.0, 0.0, 0.2222], ["Ga", 0.25, 0.25, 0.2222], ["Ga", 0.0, 0.5, 0.2222], ["Ga", 0.25, 0.75, 0.2222], ["Ga", 0.5, 0.0, 0.2222], ["Ga", 0.75, 0.25, 0.2222], ["Ga", 0.5, 0.5, 0.2222], ["Ga", 0.75, 0.75, 0.2222], ["As", 0.125, 0.375, 0.1852], ["As", 0.375, 0.125, 0.1852], ["As", 0.125, 0.875, 0.1852], ["As", 0.375, 0.625, 0.1852], ["As", 0.625, 0.375, 0.1852], ["As", 0.875, 0.125, 0.1852], ["As", 0.625, 0.875, 0.1852], ["As", 0.875, 0.625, 0.1852], ["Ga", 0.0, 0.25, 0.1481], ["Ga", 0.25, 0.0, 0.1481], ["Ga", 0.0, 0.75, 0.1481], ["Ga", 0.25, 0.5, 0.1481], ["Ga", 0.5, 0.25, 0.1481], ["Ga", 0.75, 0.0, 0.1481], ["Ga", 0.5, 0.75, 0.1481], ["Ga", 0.75, 0.5, 0.1481], ["As", 0.125, 0.125, 0.1111], ["As", 0.375, 0.375, 0.1111], ["As", 0.125, 0.625, 0.1111], ["As", 0.375, 0.875, 0.1111], ["As", 0.625, 0.125, 0.1111], ["As", 0.875, 0.375, 0.1111], ["As", 0.625, 0.625, 0.1111], ["As", 0.875, 0.875, 0.1111], ["Ga", 0.0066, 0.9959, 0.0749], ["Ga", 0.2552, 0.2459, 0.0742], ["Ga", 0.0044, 0.4968, 0.0736], ["Ga", 0.2539, 0.7408, 0.0735], ["Ga", 0.5062, 0.998, 0.0735], ["Ga", 0.7521, 0.2498, 0.0734], ["Ga", 0.503, 0.5022, 0.0726], ["Ga", 0.748, 0.7509, 0.0743], ["As", 0.1342, 0.3671, 0.0332], ["As", 0.3939, 0.1355, 0.0363], ["As", 0.1328, 0.8713, 0.0371], ["As", 0.372, 0.6165, 0.0332], ["As", 0.6308, 0.3749, 0.0336], ["As", 0.885, 0.1211, 0.0368], ["As", 0.6283, 0.8722, 0.0338], ["As", 0.884, 0.6345, 0.0358], ["Ga", 0.0428, 0.2037, 0.0001], ["Ga", 0.281, 0.9914, 0.0055], ["Ga", 0.9635, 0.808, 0.001], ["Ga", 0.3058, 0.4391, 0.9976], ["Ga", 0.4732, 0.2936, 0.9929], ["Ga", 0.7968, 0.9652, 0.0025], ["Ga", 0.4749, 0.7621, 0.9957], ["Ga", 0.7698, 0.4953, 0.0011], ["Sr", 0.2574, 0.6988, 0.6246], ["Sr", 0.2695, 0.3948, 0.5425], ["O", 0.8089, 0.3885, 0.885], ["Sr", 0.6392, 0.8034, 0.6937], ["Sr", 0.3804, 0.6104, 0.818], ["Sr", 0.2143, 0.1299, 0.5971], ["O", 0.8005, 0.6557, 0.8959], ["Sr", 0.0847, 0.3782, 0.6533], ["Al", 0.4356, 0.8139, 0.9312], ["O", 0.7516, 0.2388, 0.4196], ["Sr", 0.7426, 0.3457, 0.8272], ["Sr", 0.9722, 0.6238, 0.53], ["O", 0.4283, 0.7599, 0.673], ["N", 0.2546, 0.442, 0.6959], ["Sr", 0.8452, 0.5318, 0.6899], ["O", 0.0799, 0.7231, 0.4819], ["Sr", 0.5386, 0.7912, 0.4246], ["O", 0.8848, 0.8522, 0.6035], ["Al", 0.8377, 0.8852, 0.6476], ["O", 0.1535, 0.0793, 0.9794], ["Sr", 0.0824, 0.1152, 0.6933], ["O", 0.296, 0.8522, 0.4049], ["Al", 0.9579, 0.3601, 0.5023], ["Sr", 0.2712, 0.6922, 0.5185], ["N", 0.2035, 0.126, 0.3964], ["Sr", 0.2429, 0.254, 0.4533], ["Al", 0.9048, 0.1257, 0.5477], ["O", 0.8234, 0.7399, 0.6664], ["O", 0.4401, 0.5272, 0.5372], ["N", 0.4722, 0.2934, 0.703], ["O", 0.4595, 0.6167, 0.7562], ["Sr", 0.4467, 0.9658, 0.6513], ["Sr", 0.9822, 0.774, 0.7082], ["N", 0.3759, 0.8909, 0.9748], ["N", 0.7969, 0.8363, 0.8258], ["Al", 0.4764, 0.5834, 0.5792], ["O", 0.8582, 0.2492, 0.5197], ["N", 0.2467, 0.2037, 0.6562], ["Al", 0.3709, 0.8821, 0.5701], ["Sr", 0.3137, 0.8959, 0.8577], ["Sr", 0.5922, 0.967, 0.851], ["Sr", 0.115, 0.9411, 0.4813], ["O", 0.4989, 0.9251, 0.9048], ["Sr", 0.0456, 0.5274, 0.9652], ["O", 0.6415, 0.2825, 0.614], ["O", 0.3855, 0.5234, 0.6127], ["Al", 0.1628, 0.5707, 0.7024], ["N", 0.7798, 0.6378, 0.7439], ["N", 0.5723, 0.5903, 0.3925], ["Sr", 0.3974, 0.2963, 0.8433], ["N", 0.3849, 0.3594, 0.3975], ["O", 0.5718, 0.4345, 0.4776], ["O", 0.9532, 0.959, 0.6711], ["O", 0.3078, 0.7632, 0.9099], ["Sr", 0.5461, 0.0444, 0.957], ["N", 0.8692, 0.4906, 0.4893], ["Sr", 0.8002, 0.0997, 0.4751], ["Sr", 0.1786, 0.8698, 0.9448], ["N", 0.4411, 0.6843, 0.4726], ["Al", 0.8157, 0.6008, 0.7891], ["Sr", 0.9603, 0.0393, 0.9392], ["Sr", 0.3121, 0.4138, 0.76], ["Sr", 0.5479, 0.2466, 0.4419], ["O", 0.1082, 0.7001, 0.5759], ["Sr", 0.4573, 0.5364, 0.6769], ["O", 0.6235, 0.5319, 0.5867], ["O", 0.7551, 0.7362, 0.4164], ["N", 0.162, 0.6707, 0.7392], ["O", 0.9472, 0.4876, 0.408], ["Al", 0.3119, 0.0072, 0.4156], ["O", 0.4416, 0.0857, 0.8275], ["O", 0.4958, 0.7857, 0.8322], ["N", 0.5304, 0.2624, 0.9479], ["O", 0.6697, 0.4645, 0.6609], ["Sr", 0.238, 0.5737, 0.8895], ["N", 0.0821, 0.9651, 0.8833], ["Sr", 0.9571, 0.2783, 0.4081], ["O", 0.9983, 0.9809, 0.4235], ["Sr", 0.0231, 0.3722, 0.8481], ["O", 0.6838, 0.5573, 0.8111], ["O", 0.945, 0.2955, 0.6975], ["O", 0.4428, 0.5048, 0.8736], ["O", 0.9978, 0.2449, 0.9545], ["Sr", 0.684, 0.888, 0.5826], ["O", 0.0146, 0.5319, 0.9002], ["N", 0.685, 0.9568, 0.6463], ["O", 0.1938, 0.7177, 0.8428], ["O", 0.5959, 0.1159, 0.4903], ["Al", 0.704, 0.4315, 0.6154], ["N", 0.8136, 0.4962, 0.9553], ["O", 0.4697, 0.0234, 0.4125], ["O", 0.3685, 0.2389, 0.5705], ["O", 0.965, 0.0147, 0.5204], ["Sr", 0.0767, 0.5269, 0.4561], ["O", 0.2914, 0.0437, 0.4607], ["Sr", 0.6172, 0.6434, 0.8654], ["O", 0.7608, 0.0299, 0.9572], ["N", 0.142, 0.0515, 0.8962], ["Sr", 0.0861, 0.6368, 0.7964], ["Sr", 0.9991, 0.322, 0.7591], ["Sr", 0.0645, 0.9016, 0.5737], ["Sr", 0.9548, 0.021, 0.8229], ["Al", 0.966, 0.3454, 0.574], ["Al", 0.8571, 0.5152, 0.9076], ["Sr", 0.3453, 0.572, 0.4217], ["Sr", 0.6167, 0.7781, 0.7797], ["Sr", 0.5691, 0.1635, 0.5539], ["Sr", 0.9594, 0.7738, 0.4172], ["Sr", 0.4807, 0.4867, 0.9361], ["Sr", 0.2163, 0.2231, 0.9362], ["N", 0.8682, 0.7621, 0.813], ["Sr", 0.4469, 0.9593, 0.4953], ["Sr", 0.7516, 0.7301, 0.9525], ["O", 0.5214, 0.9186, 0.7408], ["N", 0.9964, 0.1873, 0.5838], ["O", 0.4954, 0.9687, 0.5616], ["N", 0.5353, 0.7058, 0.9516], ["Sr", 0.6609, 0.2565, 0.6815], ["Sr", 0.819, 0.1469, 0.6212], ["Sr", 0.7391, 0.5166, 0.4375], ["Sr", 0.7597, 0.2807, 0.9418], ["O", 0.136, 0.642, 0.3935], ["Sr", 0.6017, 0.4709, 0.7557], ["O", 0.2739, 0.8961, 0.5334], ["O", 0.043, 0.3046, 0.4656], ["N", 0.0619, 0.6016, 0.6668], ["O", 0.9233, 0.493, 0.8004], ["N", 0.0514, 0.4156, 0.5392], ["Sr", 0.9411, 0.6456, 0.6162], ["Sr", 0.4267, 0.3178, 0.6245], ["Sr", 0.3528, 0.7806, 0.732], ["O", 0.307, 0.4613, 0.479], ["O", 0.2522, 0.4642, 0.9497], ["O", 0.2358, 0.2198, 0.7363], ["O", 0.4233, 0.7335, 0.5762], ["Sr", 0.4515, 0.1266, 0.7622], ["Al", 0.307, 0.2793, 0.6964], ["Sr", 0.9856, 0.7505, 0.8778], ["N", 0.9164, 0.2186, 0.8106], ["Sr", 0.7047, 0.4326, 0.5279], ["O", 0.4962, 0.3385, 0.7925], ["O", 0.7664, 0.0764, 0.5644], ["N", 0.8624, 0.4282, 0.6016], ["Al", 0.4554, 0.5319, 0.4902], ["O", 0.2874, 0.9206, 0.6075], ["O", 0.9983, 0.7578, 0.9542], ["O", 0.2149, 0.4404, 0.8196]]}, "structure_after_r2scan": {"lattice_angstrom": [[11.336, 0.0, 0.0], [0.0, 11.336, 0.0], [0.0, 0.0, 38.264]], "sites_fractional": [["Ga", 0.0669, 0.0402, 0.38], ["Ga", 0.2865, 0.254, 0.3694], ["Ga", 0.0214, 0.5343, 0.3674], ["Ga", 0.2318, 0.7549, 0.3681], ["Ga", 0.5367, 0.0443, 0.3676], ["Ga", 0.705, 0.1838, 0.3719], ["Ga", 0.4913, 0.4614, 0.369], ["Ga", 0.6869, 0.6832, 0.3715], ["As", 0.1285, 0.374, 0.3364], ["As", 0.3856, 0.1259, 0.3285], ["As", 0.1173, 0.8862, 0.3331], ["As", 0.3675, 0.6199, 0.3347], ["As", 0.6345, 0.358, 0.3337], ["As", 0.8879, 0.1182, 0.3395], ["As", 0.6201, 0.8651, 0.3368], ["As", 0.8673, 0.629, 0.3325], ["Ga", 0.9973, 0.2508, 0.2985], ["Ga", 0.2525, 0.0013, 0.2956], ["Ga", 0.9961, 0.7529, 0.2957], ["Ga", 0.2464, 0.5002, 0.2968], ["Ga", 0.5054, 0.2534, 0.294], ["Ga", 0.7528, 0.9932, 0.2995], ["Ga", 0.4942, 0.7479, 0.2977], ["Ga", 0.7478, 0.4939, 0.2964], ["As", 0.125, 0.125, 0.2592], ["As", 0.375, 0.375, 0.2592], ["As", 0.125, 0.625, 0.2592], ["As", 0.375, 0.875, 0.2592], ["As", 0.625, 0.125, 0.2592], ["As", 0.875, 0.375, 0.2592], ["As", 0.625, 0.625, 0.2592], ["As", 0.875, 0.875, 0.2592], ["Ga", 0.0, 0.0, 0.2222], ["Ga", 0.25, 0.25, 0.2222], ["Ga", 0.0, 0.5, 0.2222], ["Ga", 0.25, 0.75, 0.2222], ["Ga", 0.5, 0.0, 0.2222], ["Ga", 0.75, 0.25, 0.2222], ["Ga", 0.5, 0.5, 0.2222], ["Ga", 0.75, 0.75, 0.2222], ["As", 0.125, 0.375, 0.1852], ["As", 0.375, 0.125, 0.1852], ["As", 0.125, 0.875, 0.1852], ["As", 0.375, 0.625, 0.1852], ["As", 0.625, 0.375, 0.1852], ["As", 0.875, 0.125, 0.1852], ["As", 0.625, 0.875, 0.1852], ["As", 0.875, 0.625, 0.1852], ["Ga", 0.0, 0.25, 0.1481], ["Ga", 0.25, 0.0, 0.1481], ["Ga", 0.0, 0.75, 0.1481], ["Ga", 0.25, 0.5, 0.1481], ["Ga", 0.5, 0.25, 0.1481], ["Ga", 0.75, 0.0, 0.1481], ["Ga", 0.5, 0.75, 0.1481], ["Ga", 0.75, 0.5, 0.1481], ["As", 0.125, 0.125, 0.1111], ["As", 0.375, 0.375, 0.1111], ["As", 0.125, 0.625, 0.1111], ["As", 0.375, 0.875, 0.1111], ["As", 0.625, 0.125, 0.1111], ["As", 0.875, 0.375, 0.1111], ["As", 0.625, 0.625, 0.1111], ["As", 0.875, 0.875, 0.1111], ["Ga", 0.0025, 0.9993, 0.0751], ["Ga", 0.253, 0.2477, 0.0745], ["Ga", 0.0031, 0.4963, 0.0742], ["Ga", 0.2501, 0.7454, 0.0735], ["Ga", 0.5039, 0.9991, 0.0734], ["Ga", 0.7489, 0.253, 0.0735], ["Ga", 0.4987, 0.5058, 0.0728], ["Ga", 0.7441, 0.7525, 0.0749], ["As", 0.1258, 0.3658, 0.0348], ["As", 0.3909, 0.1386, 0.037], ["As", 0.1264, 0.8751, 0.0381], ["As", 0.3659, 0.6199, 0.0335], ["As", 0.6249, 0.3787, 0.0345], ["As", 0.8763, 0.122, 0.0371], ["As", 0.6188, 0.8675, 0.0345], ["As", 0.8819, 0.6345, 0.0388], ["Ga", 0.0319, 0.205, 0.0004], ["Ga", 0.2697, 0.9988, 0.0068], ["Ga", 0.9546, 0.805, 0.0029], ["Ga", 0.291, 0.4422, 0.9989], ["Ga", 0.463, 0.3005, 0.9943], ["Ga", 0.791, 0.9592, 0.0044], ["Ga", 0.4592, 0.7677, 0.9946], ["Ga", 0.7567, 0.5114, 0.0032], ["Sr", 0.2539, 0.6925, 0.6226], ["Sr", 0.2765, 0.3834, 0.5394], ["O", 0.7747, 0.4138, 0.8873], ["Sr", 0.649, 0.8226, 0.6991], ["Sr", 0.3482, 0.6243, 0.8221], ["Sr", 0.209, 0.1284, 0.6], ["O", 0.7788, 0.6765, 0.8966], ["Sr", 0.0831, 0.3977, 0.6536], ["Al", 0.4107, 0.828, 0.9315], ["O", 0.7451, 0.224, 0.4188], ["Sr", 0.7006, 0.3544, 0.8307], ["Sr", 0.9758, 0.6086, 0.5338], ["O", 0.4473, 0.7635, 0.6751], ["N", 0.254, 0.4598, 0.6971], ["Sr", 0.8458, 0.5588, 0.6951], ["O", 0.0888, 0.7141, 0.4886], ["Sr", 0.5228, 0.7927, 0.4225], ["O", 0.8866, 0.8577, 0.6031], ["Al", 0.8375, 0.9011, 0.6462], ["O", 0.1456, 0.0925, 0.9815], ["Sr", 0.0796, 0.1447, 0.6952], ["O", 0.2908, 0.8493, 0.4043], ["Al", 0.9618, 0.3579, 0.4996], ["Sr", 0.2747, 0.6875, 0.5194], ["N", 0.2032, 0.126, 0.3947], ["Sr", 0.2368, 0.2515, 0.4519], ["Al", 0.9053, 0.1223, 0.5442], ["O", 0.8341, 0.764, 0.6699], ["O", 0.4415, 0.524, 0.5366], ["N", 0.4779, 0.3192, 0.699], ["O", 0.434, 0.6244, 0.764], ["Sr", 0.4622, 0.9543, 0.6459], ["Sr", 0.0134, 0.8085, 0.6992], ["N", 0.3612, 0.8988, 0.9762], ["N", 0.7753, 0.8547, 0.825], ["Al", 0.4817, 0.5838, 0.5778], ["O", 0.8632, 0.2429, 0.515], ["N", 0.2394, 0.228, 0.6562], ["Al", 0.3688, 0.8802, 0.57], ["Sr", 0.2763, 0.9147, 0.8601], ["Sr", 0.5593, 0.9782, 0.8519], ["Sr", 0.1045, 0.9256, 0.4771], ["O", 0.4711, 0.9441, 0.9064], ["Sr", 0.0261, 0.5339, 0.9665], ["O", 0.6484, 0.2942, 0.6137], ["O", 0.3953, 0.5232, 0.6121], ["Al", 0.1637, 0.5885, 0.7022], ["N", 0.7385, 0.6456, 0.7455], ["N", 0.5695, 0.5873, 0.3927], ["Sr", 0.3577, 0.3001, 0.8414], ["N", 0.3834, 0.3584, 0.3965], ["O", 0.5797, 0.4356, 0.4777], ["O", 0.9505, 0.9914, 0.6668], ["O", 0.2805, 0.7802, 0.9114], ["Sr", 0.5331, 0.0502, 0.9585], ["N", 0.8706, 0.4902, 0.4893], ["Sr", 0.7911, 0.0931, 0.4731], ["Sr", 0.1494, 0.8905, 0.9458], ["N", 0.4409, 0.6791, 0.4716], ["Al", 0.7886, 0.6126, 0.7899], ["Sr", 0.922, 0.0646, 0.9317], ["Sr", 0.2971, 0.4293, 0.7606], ["Sr", 0.545, 0.2556, 0.4421], ["O", 0.1049, 0.6966, 0.578], ["Sr", 0.4725, 0.5466, 0.6724], ["O", 0.6322, 0.5405, 0.5844], ["O", 0.7448, 0.7478, 0.4139], ["N", 0.155, 0.6932, 0.738], ["O", 0.9311, 0.4945, 0.4057], ["Al", 0.3057, 0.0051, 0.4144], ["O", 0.4041, 0.0921, 0.8281], ["O", 0.4712, 0.7918, 0.8369], ["N", 0.5236, 0.2723, 0.9498], ["O", 0.6908, 0.4833, 0.6581], ["Sr", 0.2121, 0.5917, 0.8942], ["N", 0.0511, 0.9655, 0.8856], ["Sr", 0.9438, 0.2865, 0.4071], ["O", 0.9956, 0.9792, 0.4201], ["Sr", 0.9913, 0.3977, 0.849], ["O", 0.6634, 0.5652, 0.8142], ["O", 0.9399, 0.3216, 0.7006], ["O", 0.4095, 0.5094, 0.8754], ["O", 0.9781, 0.2567, 0.9566], ["Sr", 0.6905, 0.8896, 0.5793], ["O", 0.9909, 0.5429, 0.9014], ["N", 0.6855, 0.9639, 0.6431], ["O", 0.1649, 0.7253, 0.8442], ["O", 0.5866, 0.1169, 0.4898], ["Al", 0.715, 0.441, 0.613], ["N", 0.7927, 0.5167, 0.9569], ["O", 0.4634, 0.0206, 0.4113], ["O", 0.3675, 0.23, 0.5709], ["O", 0.9596, 0.0064, 0.5176], ["Sr", 0.0581, 0.5418, 0.454], ["O", 0.2826, 0.0375, 0.4595], ["Sr", 0.5913, 0.6475, 0.8684], ["O", 0.7428, 0.9963, 0.9582], ["N", 0.1119, 0.062, 0.8972], ["Sr", 0.0682, 0.6518, 0.794], ["Sr", 0.9717, 0.3411, 0.7643], ["Sr", 0.0661, 0.899, 0.5697], ["Sr", 0.9411, 0.0441, 0.8287], ["Al", 0.9746, 0.3402, 0.5719], ["Al", 0.8341, 0.5378, 0.909], ["Sr", 0.337, 0.567, 0.4225], ["Sr", 0.5912, 0.7811, 0.7841], ["Sr", 0.5663, 0.1604, 0.5531], ["Sr", 0.939, 0.792, 0.3985], ["Sr", 0.4587, 0.4929, 0.9366], ["Sr", 0.1873, 0.229, 0.9338], ["N", 0.8398, 0.7725, 0.814], ["Sr", 0.4377, 0.9613, 0.495], ["Sr", 0.7306, 0.7569, 0.9517], ["O", 0.5139, 0.9283, 0.7443], ["N", 0.9972, 0.1812, 0.5806], ["O", 0.495, 0.9667, 0.5637], ["N", 0.5135, 0.7152, 0.9494], ["Sr", 0.6739, 0.2803, 0.6806], ["Sr", 0.8198, 0.1498, 0.6187], ["Sr", 0.7336, 0.5385, 0.4404], ["Sr", 0.7417, 0.3081, 0.9433], ["O", 0.1253, 0.645, 0.3916], ["Sr", 0.5767, 0.4814, 0.7573], ["O", 0.2736, 0.8933, 0.5334], ["O", 0.0433, 0.3145, 0.4614], ["N", 0.0686, 0.6217, 0.6651], ["O", 0.9055, 0.5145, 0.7988], ["N", 0.0609, 0.4045, 0.5366], ["Sr", 0.933, 0.6535, 0.6172], ["Sr", 0.4299, 0.3166, 0.6237], ["Sr", 0.3542, 0.7855, 0.7316], ["O", 0.3209, 0.4469, 0.4775], ["O", 0.2349, 0.4689, 0.9519], ["O", 0.2502, 0.2279, 0.7352], ["O", 0.4223, 0.7318, 0.5755], ["Sr", 0.4373, 0.1362, 0.7625], ["Al", 0.3119, 0.2993, 0.6955], ["Sr", 0.966, 0.7677, 0.8752], ["N", 0.8827, 0.2393, 0.8148], ["Sr", 0.7111, 0.4241, 0.5275], ["O", 0.4822, 0.339, 0.7948], ["O", 0.7652, 0.0787, 0.5615], ["N", 0.8713, 0.4325, 0.5969], ["Al", 0.4594, 0.5274, 0.4895], ["O", 0.2848, 0.9169, 0.6075], ["O", 0.9931, 0.7504, 0.9582], ["O", 0.1822, 0.4492, 0.8155]]}, "definitions": "The barrier for holes is the channel's valence edge less the insulator's, and that for electrons is the insulator's conduction edge less the channel's. By our own rule, the glass's valence edge passes over one filled level for every 20 anions, which in oxides usually puts it 0.2 to 0.7 eV under the highest, and with nitrogen can put it further. Its conduction edge passes over up to as many empty levels that are spread over fewer than ten atoms.", "notes_on_the_results": {"why_null": "Most of this design's stacks have no gap, so charge can cross their interfaces and pin the line-up. The mean barriers are left null, as are those of each stack with no gap."}, "run_times": ["r²SCAN and HSE06 on the channel's crystal in our DFT code (8 atoms): 46 s on 16 vCPUs (Intel Xeon).", "melt, quench and vibrations of the glass with PET-MAD, 6 runs (108 atoms): 1,659 to 2,059 s each on 4 vCPUs (AMD EPYC).", "r²SCAN relaxation of the glass in our DFT code, 5 runs (108 atoms): 147 to 1,600 s each on 16 vCPUs (AMD EPYC, Intel Xeon).", "levels of the glass in our DFT code, once with HSE06 and twice with dielectric-dependent PBE0, 5 runs (108 atoms): 513 to 756 s each on 16 vCPUs (Intel Xeon).", "r²SCAN relaxation of the glass in our DFT code, with no result: 1,129 s on 16 vCPUs (Intel Xeon).", "melt and quench of the insulator on the channel with PET-MAD, 10 runs (235 atoms): 746 to 1,341 s each on 16 vCPUs (AMD EPYC, Intel Xeon).", "r²SCAN relaxation of the stack in our DFT code, 10 runs (235 atoms): 489 to 1,813 s each on 16 vCPUs (AMD EPYC, Intel Xeon)."]}